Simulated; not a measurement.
{"material": "amorphous Si₄₉C₄₀H₁₁ at 2.428 g/cm³", "nominal_atomic_percent": {"C": 40.0, "H": 11.0, "Si": 49.0}, "how_its_cells_were_made": "Learned potentials (NEPs) cooled 6 melts of about 109 atoms (starting temperature 3400 to 3800 K) at 32 to 130 K/ps, at the stated density. Of several coolings of each, the amorphous one of lowest energy was annealed by the learned potential PET-MAD. The amorphous ones were 6 from the NEP fitted to PBEsol. VASP, in r²SCAN+rVV10 without spin, then relaxed each glass's atoms at 0 K. Springs hindered gas molecules from forming while it was hot. The density is an input. So fast a quench leaves far more dangling bonds than a real film has, and the composition may really crystallise or unmix.", "cell": "Number 2 of 6. One cell's values scatter about the glass's.", "atoms_in_the_cell": {"C": 44, "H": 12, "Si": 54}, "structure": {"method": "A learned potential's quench, last relaxed in r²SCAN+rVV10 by our DFT code.", "cubic_cell_side_angstrom": 11.205, "positions_angstrom": {"C": [[9.68, 5.98, 0.96], [4.26, 0.36, 3.18], [9.48, 6.87, 9.15], [1.1, 10.19, 3.11], [0.12, 7.01, 3.52], [4.23, 3.44, 2.45], [3.32, 3.61, 5.71], [9.25, 4.55, 3.49], [2.97, 8.81, 4.43], [6.72, 1.82, 2.72], [6.22, 4.38, 4.67], [9.01, 2.81, 0.76], [0.44, 9.09, 6.05], [1.0, 4.47, 9.95], [8.65, 8.68, 7.03], [4.33, 6.43, 5.98], [7.2, 1.04, 10.25], [3.06, 5.83, 3.28], [0.35, 8.52, 0.67], [5.59, 10.45, 0.49], [3.48, 8.92, 1.52], [1.42, 0.78, 5.07], [8.69, 10.54, 1.3], [9.94, 2.04, 9.07], [7.44, 9.45, 9.58], [9.54, 10.36, 4.29], [10.38, 9.82, 9.68], [8.41, 2.56, 6.08], [6.88, 6.99, 11.19], [10.31, 1.68, 2.84], [10.39, 0.19, 6.99], [1.29, 6.02, 6.12], [6.7, 6.88, 7.92], [4.52, 8.35, 9.45], [3.89, 5.58, 11.11], [1.37, 7.41, 8.95], [6.83, 4.91, 1.69], [3.6, 5.44, 8.35], [6.54, 9.98, 3.43], [8.19, 7.65, 3.32], [9.27, 5.67, 5.99], [0.26, 3.19, 6.98], [1.16, 3.8, 4.08], [5.49, 7.27, 3.25]], "H": [[1.85, 9.82, 9.94], [1.94, 10.9, 7.62], [7.87, 3.69, 9.58], [3.4, 3.01, 9.84], [5.68, 2.29, 6.67], [1.5, 1.86, 9.13], [6.14, 4.41, 10.14], [1.7, 10.9, 0.65], [3.29, 10.5, 10.55], [4.41, 1.11, 9.89], [4.48, 10.77, 7.86], [1.14, 5.98, 1.16]], "Si": [[6.12, 0.52, 4.01], [4.76, 9.31, 7.73], [3.52, 8.16, 6.12], [2.94, 5.3, 6.58], [9.92, 0.17, 8.76], [6.78, 8.47, 6.74], [5.42, 1.01, 10.97], [8.42, 9.66, 3.02], [8.26, 4.18, 5.16], [8.81, 7.02, 10.97], [11.03, 0.2, 3.77], [1.64, 9.66, 1.46], [9.08, 8.77, 8.88], [9.9, 2.06, 7.05], [5.9, 5.37, 0.04], [7.2, 1.21, 6.21], [7.55, 0.0, 8.67], [8.48, 2.48, 10.19], [10.73, 3.43, 3.3], [3.25, 6.94, 9.45], [0.99, 8.69, 4.27], [7.35, 10.51, 11.17], [9.83, 9.79, 6.02], [10.84, 2.34, 1.05], [5.02, 10.12, 2.22], [8.55, 1.4, 1.98], [1.52, 2.67, 5.62], [1.0, 4.2, 0.65], [11.0, 5.06, 6.82], [4.82, 1.73, 1.97], [9.52, 6.41, 4.07], [0.43, 2.88, 8.92], [9.83, 9.31, 0.27], [3.05, 3.91, 3.85], [6.64, 8.32, 4.29], [6.92, 6.8, 2.06], [0.75, 8.85, 9.99], [5.22, 3.67, 6.14], [1.42, 7.75, 7.0], [8.57, 6.73, 7.45], [6.14, 3.67, 2.93], [5.3, 5.7, 7.45], [2.64, 10.84, 3.99], [3.69, 7.76, 2.99], [4.2, 9.44, 11.0], [5.02, 5.91, 4.37], [3.22, 4.83, 1.5], [6.36, 7.9, 9.62], [8.72, 4.55, 1.6], [0.91, 10.91, 6.53], [11.13, 6.89, 1.57], [3.03, 4.44, 9.81], [0.05, 6.01, 9.03], [1.32, 5.76, 4.24]]}}, "density": {"method": "It's an input.", "g_per_cm3": 2.43}, "pressure": {"method": "The static pressure at that density, in r²SCAN+rVV10 by our DFT code.", "known_error": "It was within 1.5 GPa of VASP's in 19 films. It depends on the quench, and isn't a prediction of a deposited film's stress.", "gpa": -9.1}, "thermal_conductivity": {"method": "Calculated by the harmonic theory of Allen and Feldman, in r²SCAN+rVV10 without spin, by our plane-wave PAW DFT code. That relaxed the cell's atoms again at its volume, to 0.003 eV/Å, and found its force constants by perturbation theory, at 500 eV and the k-point (¼, ¼, ¼). They were interpolated to 4×4×4 wavevectors, with the long-ranged forces of the Born charges. A mode's diffusivity sums its couplings to the others by the heat flux, and we gave that sum's delta function a Gaussian's standard deviation of 1.6 meV, which is four spacings of the lower half of the modes. The modes have Bose–Einstein statistics, and the structure is frozen at every temperature. Anharmonicity, the long free paths of sound waves, any electrons' heat and a film's interfaces are left out.", "known_error": "It failed its check, and can read far too low. For 17 films of silicon nitride, silicon and carbon at room temperature, it gave a median 0.7 of the measured value, and 0.4 to 1.0 for eight in ten. It told them apart no better than one constant does. Hydrogenated silicon came out at a third of the measured value, and a bulk diamond-like carbon at under a tenth. Three carbon films read 0.8 to 1.5 at room temperature, and 0.4 to 0.9 at 100 K.", "cautions": ["Some of these results are doubtful; see the notes after them."], "at_300_k_w_per_m_k": 1.04, "along_x_y_and_z_at_300_k_w_per_m_k": [1.11, 0.936, 1.06], "by_temperature_w_per_m_k": {"100 K": 0.443, "150 K": 0.675, "200 K": 0.839, "250 K": 0.954, "300 K": 1.04, "400 K": 1.14, "500 K": 1.2, "600 K": 1.23}, "notes_on_the_results": {"cautions": ["In this cell, halving or doubling the Gaussian changes the value at 300 K by 10%.", "In this cell, halving or doubling the Gaussian changes the value at 100 K by 22%."]}}, "dielectric_response": {"method": "Perturbation theory in r²SCAN+rVV10 by our DFT code, on a shifted 2×2×2 mesh, with the ions' part from the harmonic modes at Γ. One soft mode can dominate that part in a cell.", "known_error": "These weren't checked against measurements, and defect levels in a quenched cell's gap can inflate them. In 16 cells the electronic constant was a median 7% above that of a method in VASP, and the static one 11%.", "electronic_dielectric_constant": 7.71, "static_dielectric_constant": 12.1, "mean_born_charges_e": {"C": -2.72, "H": -0.62, "Si": 2.35}}, "run_times": ["r²SCAN+rVV10 relaxation, perturbation theory with a field and Allen–Feldman sums in our DFT code (110 atoms): 803 s on 16 vCPUs (AMD EPYC)."]}